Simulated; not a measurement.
{"formula": "CaZnO2", "space_group": "Pna2_1", "property": "surface energy and band edges", "of": {"face": "(1 1 0)", "terminations": ["O, with Ca at 0.10 Å and Ca at 0.25 Å beneath it as cut", "Ca, with O at 0.08 Å and Zn at 0.33 Å beneath it as cut"]}, "method": {"name": "r²SCAN on a slab, with HSE06 for the band edges that are marked so", "program": "dft", "known_error": "In our tests on ten faces, ionisation energies were on average 0.4 eV off in HSE06 and 0.8 in r²SCAN, and up to 1.1 and 1.7 too low (MgO), and seven faces' affinities 0.3 and 0.4 eV off on average, and up to 0.9 and 1.2; the surface energy is untested."}, "notes": ["The band edges are the crystal's own, and leave out the face's states in the gap, which either side may hold.", "The cut breaks 8.2 Ca–O (2.20 to 2.28 Å) and 4.1 Zn–O (2.00 to 2.02 Å) bonds per nm², for the two new faces together.", "The slab's two sides differ, so its energy and stress are their means, and any pair of numbers is in the order of the terminations.", "The slab is bare and stoichiometric. A learned potential (PET-OMat) chose its cut and starting positions, from which r²SCAN relaxed it, with its middle held. A reconstruction may have been missed.", "The remaining notes are on the crystal's structure and ground state.", "The gap in r²SCAN is typically 20 to 30% too narrow, by our tests."], "caution": "Some of these results are doubtful; see the notes after them.", "structure": {"cell": {"a": 6.136, "b": 7.158, "c": 5.151}, "sites": [["Ca", "4a", 0.1047, 0.1218, 0], ["Zn", "4a", 0.0729, 0.6293, 0.019], ["O", "4a", 0.047, 0.6073, 0.4016], ["O", "4a", 0.1031, 0.1405, 0.4508]], "relaxed_in": "r²SCAN", "starting_structure": "a calculated one from the Alexandria database", "slab": {"atoms": 80, "thickness_A": 23.3, "surface_cell": {"a": 5.15, "b": 9.43, "gamma": 90.0}}}, "values": {"mean_surface_energy_J_per_m2": 0.98, "ionisation_energy_eV": [3.72, 4.77], "electron_affinity_eV": [1.0, 2.05], "ionisation_energy_hse06_eV": [4.44, 5.51], "electron_affinity_hse06_eV": [0.6, 1.66], "filled_surface_states_above_valence_top_eV": 0.14, "empty_surface_states_below_conduction_bottom_eV": 0.2, "mean_tensile_surface_stress_averaged_over_directions_N_per_m": 0.8, "outer_atoms_move_out_from_slab_middle_A": [{"O": -0.21}, {"Ca": 0.2}]}, "ground_state": {"method": "r²SCAN", "program": "dft", "energy_above_hull_meV_per_atom": 91, "magnetic_order": "none"}, "notes_on_the_results": {"notes": ["The lowest of the face's empty states lies only 1.20 eV under the lower of the two vacuum levels. If it's on that side, it may reach well outside the face.", "Another cut of this face gives 1.05 J/m², as the mean of its two sides.", "The remaining notes are on the crystal's structure and ground state.", "Another structure of this formula, one built by analogy with a form of SrZnO₂, in space group Pnma, lies 57 meV per atom below the crystal."]}, "run_times": {"this_property": ["The learned potential PET-OMat, first guess at the structure, which DFT may not use (16 atoms): 11 s on 4 vCPUs (Intel Xeon).", "The learned potential PET-OMat, screening and relaxations of candidate slabs, 3 runs (at most 128 atoms): from 37 s (1 face) to 11 min (13 faces) on 16 vCPUs, summing to 13 min.", "r²SCAN relaxation in a fixed cell, 11 runs (cell with vacuum): from 14 s (32 atoms, 12 k-points, 4 steps) to 2.5 min (80 atoms, 8 k-points, 5 steps) on 16 vCPUs, summing to 9.6 min.", "r²SCAN single point, 9 runs: from 15 s (16 atoms, 48 k-points) to 65 s (32 atoms, 16 k-points, cell with vacuum) on 4 vCPUs (Intel Xeon), summing to 4.5 min.", "r²SCAN single point, 12 runs (cell with vacuum): from 16 s (48 atoms, 6 k-points) to 1.8 min (80 atoms, 12 k-points) on 16 vCPUs, summing to 8.8 min.", "r²SCAN single point with band energies, 5 runs (cell with vacuum): from 59 s (48 atoms, 12 k-points, bands at 29 k-points) to 4.3 min (80 atoms, 12 k-points, bands at 22 k-points) on 16 vCPUs, summing to 9.6 min.", "r²SCAN single point with band energies, 2 runs (16 atoms, bands at 1 k-point): 12 s (36 k-points) and 13 s (54 k-points) on 4 vCPUs (Intel Xeon).", "HSE06 single point with band energies (16 atoms, 54 k-points, bands at 1 k-point): 48 s on 16 vCPUs (Intel Xeon).", "HSE06 single point, 5 runs (6 k-points, cell with vacuum): from 52 s (32 atoms) to 1.8 min (48 atoms) on 16 vCPUs (Intel Xeon), summing to 6.2 min.", "Together these used 13 vCPU-hours.", "These runs were for 6 cuts of its faces together."]}}